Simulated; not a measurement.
{"formula": "MoNi2Pd5", "space_group": "Pbam", "property": "plasma frequency and Fermi velocity", "method": {"name": "r²SCAN", "program": "The DFT code and BoltzTraP2 26.3.1", "known_error": "In our tests on 28 metals, its plasma frequencies missed the measured ones by 13% in the median and were mostly too high, most of all in the magnets Fe and FeSn, at 1.7 and 2.6 times the measured."}, "notes": ["BoltzTraP2 interpolated the bands from 1095 irreducible k-points. The sums over the Fermi surface are at 300 K, without spin–orbit coupling. The plasma frequency is Drude's, unscreened. All electrons are taken to have one mean free path λ, which isn't calculated. Correlations that make electrons heavier are left out."], "values": {"plasma_frequency_eV": 3.28, "rms_fermi_velocity_1e5_m_per_s": 2.7, "resistivity_times_mean_free_path_1e-16_ohm_m2": 15.4, "lowest_plasma_frequency_eV": 2.42, "highest_plasma_frequency_eV": 3.99, "resistivity_times_mean_free_path_along_best_axis_1e-16_ohm_m2": 11.8, "resistivity_times_mean_free_path_along_worst_axis_1e-16_ohm_m2": 23.3}, "structure": {"cell": {"a": 5.419, "b": 10.813, "c": 3.785}, "sites": [["Mo", "2a", 0, 0, 0], ["Ni", "4h", 0.2419, 0.1184, 0.5], ["Pd", "2c", 0, 0.5, 0], ["Pd", "4g", 0.0071, 0.2446, 0], ["Pd", "4h", 0.2464, 0.878, 0.5]], "relaxed_in": "r²SCAN", "starting_structure": "a calculated one from the Alexandria database"}, "ground_state": {"method": "r²SCAN", "program": "dft", "energy_above_hull_meV_per_atom": 72, "magnetic_order": "none"}, "notes_on_the_results": {"notes": ["The plasma frequency is 3.99 eV along a, 3.25 along c and 2.42 along b, with a root mean square of 3.28. On their own k-mesh, these sums have 0.78 states per eV and atom at the Fermi level.", "The resistivity times λ is 11.8 × 10⁻¹⁶ Ω m² along a, 14.9 along c and 23.3 along b, with a harmonic mean of 15.4."]}, "run_times": {"this_property": ["r²SCAN single point with band energies, 8 runs (16 atoms, 216 k-points): from 8 s (bands at 70 k-points) to 56 s (bands at 547 k-points) on 16 vCPUs, summing to 5.3 min.", "BoltzTraP2, band interpolation and Boltzmann transport, 4 runs (16 atoms): from 4 s (14 bands, 70 irreducible k-points) to 9 s (17 bands, 1,095 irreducible k-points) on 4 vCPUs (Intel Xeon), summing to 23 s.", "Together these used 87 vCPU-minutes."]}}